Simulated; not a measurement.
{"formula": "C11H13ClN2O", "space_group": "P-1", "property": "effective masses", "method": {"name": "r²SCAN+rVV10 without spin–orbit coupling or phonons, as the bare bands' conductivity masses, averaged over each edge's carriers at 300 K", "program": "The DFT code and BoltzTraP2 26.3.1"}, "notes": ["A carrier's mass is the harmonic mean over directions.", "The distance to the next band is the least at one k-point, among the states within 0.1 eV of the edge.", "A density-of-states mass gives the effective density of states at 300 K, and can lie under the conductivity mass where a band isn't parabolic.", "Values are capped at 50 mₑ. A heavier mass is only rough, and the interpolation's noise can make it far too light.", "Coordinates of k are in the reciprocal axes of the conventional cell.", "The remaining notes are on the crystal's structure and ground state.", "In a crystal of molecules, the gap in r²SCAN+rVV10 was typically 35 to 45% narrower than by G₀W₀ in our tests."], "structure": {"cell": {"a": 7.035, "b": 8.569, "c": 9.625, "alpha": 104.89, "beta": 105.8, "gamma": 99.97}, "sites": [["C", "2i", 0.0116, 0.1385, 0.2117], ["C", "2i", 0.023, 0.4664, 0.2176], ["C", "2i", 0.0935, 0.6661, 0.9135], ["C", "2i", 0.1002, 0.8303, 0.9171], ["C", "2i", 0.1297, 0.27, 0.3425], ["C", "2i", 0.1372, 0.4364, 0.3476], ["C", "2i", 0.2377, 0.8519, 0.4226], ["C", "2i", 0.2562, 0.5739, 0.4874], ["C", "2i", 0.296, 0.7482, 0.5217], ["C", "2i", 0.4103, 0.8128, 0.6777], ["C", "2i", 0.4503, 0.3073, 0.1155], ["H", "2i", 0.0043, 0.0108, 0.2109], ["H", "2i", 0.0199, 0.5925, 0.2194], ["H", "2i", 0.0733, 0.8416, 0.3876], ["H", "2i", 0.1828, 0.6408, 1.0126], ["H", "2i", 0.1938, 0.9327, 1.0189], ["H", "2i", 0.2141, 0.2418, 0.4414], ["H", "2i", 0.2808, 0.8154, 0.3204], ["H", "2i", 0.3163, 0.9835, 0.4843], ["H", "2i", 0.292, 0.3078, 0.1043], ["H", "2i", 0.336, 0.4305, 0.6423], ["H", "2i", 0.4552, 0.1928, 0.0369], ["H", "2i", 0.4281, 0.0522, 0.7416], ["H", "2i", 0.5245, 0.4147, 0.0916], ["O", "2i", 0.5049, 0.0341, 0.2272], ["N", "2i", 0.3489, 0.5411, 0.6156], ["N", "2i", 0.4373, 0.6858, 0.7318], ["Cl", "2i", 0.3289, 0.2464, 0.7378]], "relaxed_in": "r²SCAN+rVV10", "starting_structure": "a measured one from the Crystallography Open Database"}, "values": {"electron_mass_mₑ": 7.4, "electron_masses_by_direction_mₑ": {"along a": 2.9, "at 15° from the normal to the ab plane": 25, "at 4° from the normal to the ac plane": "over 50"}, "electron_density_of_states_mass_mₑ": 8.5, "effective_density_of_conduction_states_at_300_K_per_cm3": 6.2e+20, "conduction_bottom_at": "zone-boundary point k = (0.5, −0.5, 0)", "distance_to_the_next_conduction_band_eV": 0.27, "hole_mass_mₑ": 9.1, "hole_masses_by_direction_mₑ": {"at 16° from a": 5.3, "at 21° from [111]": 11, "at 17° from [01−1]": 20}, "hole_density_of_states_mass_mₑ": 7.3, "effective_density_of_valence_states_at_300_K_per_cm3": 5e+20, "valence_top_at": "zone-boundary point k = (0.5, −0.5, 0)", "distance_to_the_next_valence_band_eV": 0.12}, "ground_state": {"method": "r²SCAN+rVV10", "program": "dft", "energy_above_hull_meV_per_atom": 193, "magnetic_order": "none"}, "notes_on_the_results": {"notes": ["Electrons, whose edge lies at the zone-boundary point k = (0.5, −0.5, 0): 2.87 mₑ along a, 24.7 at 15° from the normal to the ab plane and 61 at 4° from the normal to the ac plane, with a harmonic mean of 7.39. Their density-of-states mass, with all bands and valleys, is 8.48 mₑ. At the edge's own wavevector, the next band lies 0.43 eV higher. Among the states within 0.1 eV of the edge, that vertical distance falls to about 0.27 eV.", "The remaining notes are on the crystal's structure and ground state.", "Its volume ends 6% smaller than in the measured structure from which it began. The calculation leaves out thermal and zero-point expansion."], "on_the_method": {"known_error": "We have no test on crystals of molecules or on bands as narrow as its electrons' and holes', whose masses depend strongly on the functional, and whose real carriers often hop as small polarons."}}, "run_times": {"this_property": ["r²SCAN+rVV10 single point with band energies, 5 runs (56 atoms, 24 k-points): from 15 s (bands at 1 k-point) to 60 s (bands at 320 k-points) on 16 vCPUs, summing to 2.8 min.", "BoltzTraP2, band interpolation and Boltzmann transport (56 atoms, 6 bands, 309 irreducible k-points): 4 s on 4 vCPUs (AMD EPYC).", "Together these used 45 vCPU-minutes."]}}